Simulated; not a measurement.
{"formula": "Al8Ta6O27F", "space_group": "P1", "property": "magnetic ground state among collinear orders", "method": {"name": "r²SCAN", "program": "dft", "known_error": "On insulators without a U in our tests, it told rightly whether a magnet has a net moment or is an antiferromagnet in 124 of 135, missed measured ordered moments by 0.4 μB on average, and gave an order to 9 of 22 that really have none. Its competing phases and elements may have used any of our builds. Put on one zero, their energies agreed within 0.13 meV per atom in nine of ten, but about one magnetic run in fifty ended in another state."}, "notes": ["The moments are spins alone, and a site's is that within a sphere whose radius is about 0.4 of its atom's shortest bond.", "A label such as O8 counts that element's sites, in the structure's order.", "The values with spin–orbit coupling rest on a further run, with no atom moved and the spins started along c. All the others leave it out.", "Where the moments lie on non-metals, the gap in r²SCAN can be far narrower than a hybrid functional's."], "caution": "Some of these results are doubtful; see the notes after them.", "structure": {"cell": {"a": 7.374, "b": 8.656, "c": 8.656, "alpha": 95.08, "beta": 115.21, "gamma": 115.21}, "sites": [["Al", "1a", 0, 0, 0], ["Al", "1a", 0.0468, 0.7689, 0.2303], ["Al", "1a", 0.182, 0.3651, 0.6435], ["Al", "1a", 0.4084, 0.7098, 0.2899], ["Al", "1a", 0.5037, 0.504, 0.5036], ["Al", "1a", 0.5516, 0.2736, 0.7345], ["Al", "1a", 0.677, 0.8607, 0.138], ["Al", "1a", 0.9079, 0.2102, 0.7894], ["Ta", "1a", 0.0678, 0.6542, 0.8416], ["Ta", "1a", 0.4056, 0.8163, 0.6786], ["Ta", "1a", 0.4929, 0.403, 0.0921], ["Ta", "1a", 0.5691, 0.153, 0.3421], ["Ta", "1a", 0.9071, 0.3163, 0.1797], ["Ta", "1a", 0.9938, 0.9048, 0.591], ["O", "1a", 0.0013, 0.1265, 0.6427], ["O", "1a", 0.046, 0.8789, 0.8419], ["O", "1a", 0.0612, 0.6969, 0.6089], ["O", "1a", 0.0877, 0.4394, 0.7832], ["O", "1a", 0.1432, 0.682, 0.0853], ["O", "1a", 0.1609, 0.227, 0.9936], ["O", "1a", 0.2359, 0.4744, 0.2947], ["O", "1a", 0.2323, 0.0089, 0.213], ["O", "1a", 0.3071, 0.796, 0.4244], ["O", "1a", 0.3428, 0.0308, 0.6919], ["O", "1a", 0.3835, 0.5829, 0.6375], ["O", "1a", 0.4175, 0.805, 0.915], ["O", "1a", 0.4421, 0.3715, 0.849], ["O", "1a", 0.4993, 0.6239, 0.1435], ["O", "1a", 0.5448, 0.3782, 0.3442], ["O", "1a", 0.562, 0.1966, 0.1105], ["O", "1a", 0.5886, 0.9383, 0.2827], ["O", "1a", 0.6415, 0.1837, 0.5856], ["O", "1a", 0.662, 0.7286, 0.4945], ["O", "1a", 0.729, 0.5065, 0.7135], ["O", "1a", 0.7337, 0.9756, 0.7918], ["O", "1a", 0.8092, 0.2973, 0.9259], ["O", "1a", 0.8175, 0.7858, 0.032], ["O", "1a", 0.8418, 0.5275, 0.1931], ["O", "1a", 0.8813, 0.0831, 0.1383], ["O", "1a", 0.9221, 0.3059, 0.4175], ["O", "1a", 0.9448, 0.871, 0.3504], ["F", "1a", 0.3075, 0.2763, 0.5227]], "relaxed_in": "r²SCAN", "starting_structure": "a calculated one from the Alexandria database"}, "values": {"magnetic_order": "ferromagnetic", "kind_of_order_is_decided_in_this_method": false, "net_moment_μB_per_formula_unit": 1.0, "magnetisation_T": 0.027, "site_moments_μB": {"O8": 0.06, "O23": 0.57, "O25": 0.06, "O27": 0.06}, "with_spin_orbit": {"sizes_of_spin_moments_μB": {"O": {"from": 0.0, "to": 0.57}}, "net_spin_moment_μB_per_formula_unit": 1.0}, "without_it_on_the_same_k_points": {"sizes_of_spin_moments_μB": {"O": {"from": 0.0, "to": 0.57}}, "net_spin_moment_μB_per_formula_unit": 1.0}, "list_of_orders": [{"order": "parallel spins", "energy_meV_per_magnetic_atom": 0}, {"order": "spins opposed in all of the O23–O23 pairs at 7.37 Å and none at 8.66 Å", "energy_meV_per_magnetic_atom": 0.2}, {"order": "spins opposed in none of the O23–O23 pairs at 7.37 Å and half at 8.66 Å", "energy_meV_per_magnetic_atom": 0.2}, {"order": "spins opposed in all of the O23–O23 pairs at 7.37 Å and all at 8.66 Å", "energy_meV_per_magnetic_atom": 0.7}]}, "ground_state": {"method": "r²SCAN", "program": "dft", "energy_above_hull_meV_per_atom": 41}, "notes_on_the_results": {"notes": ["By their coarse meshes of k-points, the list's energies can be several meV off.", "The magnetic order is undecided, since the lowest states are too close to rank with confidence. One of them has opposed spins and no net moment, and the values are for another. The spins lie 7.4 Å or more apart and hardly couple, so they would be paramagnetic at all but the lowest temperatures.", "This is the lowest state found from nine collinear starts. The list's distances and energies, per magnetic atom, are from rougher runs with fewer k-points, on the structure relaxed from parallel spins. With the full k-points, and relaxed only where that promised a gain, the best other state lies 0.2 meV per magnetic atom higher. The list leaves out further states, from +0.7 up. The atoms that count as magnetic here are 4% of the O.", "The ground state's band edges weren't searched for again with spin–orbit coupling, so its gap with that may be too wide."]}}